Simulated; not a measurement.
{"formula": "ScHfGaGe3", "space_group": "Amm2", "property": "electric field gradients and quadrupole couplings", "method": {"name": "r²SCAN", "program": "dft", "known_error": "In our tests on 74 crystals, 83 quadrupole couplings of various elements lay typically 10% from the measured ones, and within 25% four times in five, though small ones can be far off."}, "notes": ["The gradients are for atoms at rest. Vzz is the tensor's principal value of largest size. A coupling is the size of eQVzz/h, for the isotope's tabulated quadrupole moment Q (Stone, IAEA, INDC(NDS)-0833, 2021). A site's number counts its element's sites in the structure's order.", "Spin–orbit coupling is left out, which can move the gradients at and beside Hf. In our tests it moved some heavy elements' by next to nothing, and Bi's in Bi₂Se₃ by over half."], "caution": "Some of these results are doubtful; see the notes after them.", "values": {"sites": {"Sc": {"Vzz_1e21_V_per_m2": 0.67, "asymmetry": 0.3, "isotope": "45Sc", "quadrupole_coupling_size_MHz": 3.55, "highest_NQR_line_MHz": 0.754}, "Hf": {"Vzz_1e21_V_per_m2": -2.83, "asymmetry": 0.01, "isotope": "177Hf", "quadrupole_coupling_size_MHz": 231, "highest_NQR_line_MHz": 49.5}, "Ga": {"Vzz_1e21_V_per_m2": -4.75, "asymmetry": 0.37, "Vzz_axis": "along c", "isotope": "69Ga", "quadrupole_coupling_size_MHz": 19.6, "highest_NQR_line_MHz": 10.0}, "Ge1": {"Vzz_1e21_V_per_m2": 13.5, "asymmetry": 0.57, "isotope": "73Ge", "quadrupole_coupling_size_MHz": 64.0, "highest_NQR_line_MHz": 10.4}, "Ge2": {"Vzz_1e21_V_per_m2": 13.3, "asymmetry": 0.6, "isotope": "73Ge", "quadrupole_coupling_size_MHz": 62.8, "highest_NQR_line_MHz": 10.2}, "Ge3": {"Vzz_1e21_V_per_m2": -7.06, "asymmetry": 0.11, "isotope": "73Ge", "quadrupole_coupling_size_MHz": 33.5, "highest_NQR_line_MHz": 5.57}}}, "structure": {"cell": {"a": 3.775, "b": 3.836, "c": 14.852}, "sites": [["Sc", "2a", 0, 0, 0], ["Hf", "2b", 0.5, 0, 0.2001], ["Ga", "2a", 0, 0, 0.3497], ["Ge", "2a", 0, 0, 0.6617], ["Ge", "2b", 0.5, 0, 0.5396], ["Ge", "2b", 0.5, 0, 0.8488]], "relaxed_in": "r²SCAN", "starting_structure": "a calculated one, made by putting other elements into a structure from the Materials Project or the Crystallography Open Database and relaxing it with the learned potential PET-OMat"}, "ground_state": {"method": "r²SCAN", "program": "dft", "energy_above_hull_meV_per_atom": 25, "magnetic_order": "none"}, "notes_on_the_results": {"notes": ["By Löwdin's projections, Ga's p orbital along the axis of Vzz holds 0.84 electrons, and the two across it 0.65 each on average. These counts move charge from anions to cations, so they compare only between sites with like neighbours, and to about 0.03 electron. In our tests an imbalance of under 0.2 electron followed the gradient poorly.", "At Sc, Hf, Ge1, Ge2 and Ge3, a coarser mesh of k-points may change the gradient by up to a quarter, or by 0.04 × 10²¹ V/m² where it is small."]}, "run_times": {"this_property": ["r²SCAN single point with electric field gradients (6 atoms, 3,584 k-points): 37 s on 16 vCPUs (AMD EPYC).", "r²SCAN single point with electric field gradients (6 atoms, 1,728 k-points): 59 s on 4 vCPUs (AMD EPYC).", "r²SCAN single point (6 atoms, 800 k-points): 40 s on 4 vCPUs (AMD EPYC).", "Together these used 16 vCPU-minutes."]}}